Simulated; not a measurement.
{"formula": "Rb2Zn3RuF12", "space_group": "R-3m", "property": "magnetocrystalline anisotropy and orbital moments", "method": {"name": "r²SCAN with spin–orbit coupling", "program": "dft", "known_error": "Our tests hardly cover such a crystal, and so don't give its error."}, "notes": ["These values belong to the calculated collinear order, which may well not be the real one, and another order would have others.", "With 4d and 5d ions we have set three insulators against measurements, whose sizes are uncertain by a factor of two or three. For SrRu₂O₆ and NaOsO₃ r²SCAN gave the measured easy axis, but a smaller size, by up to about five times, or fifteen with canting left out. For (NH₄)₂ReF₆, with rubidium standing in for its ammonium, it gave about twice the size that a powder's susceptibility suggests, and the other sign.", "The finest k-mesh has 216 points, with a smearing of 0.05 eV.", "The anisotropy is for 0 K, and includes the dipolar energy.", "An element's sites are numbered as they come in the structure.", "The remaining notes are on the crystal's structure and ground state.", "r²SCAN can choose the wrong magnetic order, or give one to a crystal that really has none."], "caution": "Some of these results are doubtful; see the notes after them.", "structure": {"cell": {"a": 7.264, "c": 18.685}, "sites": [["Rb", "6c", 0, 0, 0.3988], ["Zn", "9d", 0.5, 0, 0.5], ["Ru", "3a", 0, 0, 0], ["F", "18h", 0.1297, 0.8703, 0.9453], ["F", "18h", 0.133, 0.867, 0.189]], "relaxed_in": "r²SCAN", "starting_structure": "a calculated one from the Alexandria database"}, "values": {"anisotropy_constant_MJ_per_m3": -3.63, "anisotropy_energy_meV_per_magnetic_atom": -6.4, "easy_plane_at_right_angles_to": "c", "direction_is_clear_of_the_known_error": null, "spin_magnetisation_T": 0.08}, "ground_state": {"method": "r²SCAN", "program": "dft", "energy_above_hull_meV_per_atom": 52, "magnetic_order": "ferromagnetic", "kind_of_order_is_decided_in_this_method": false}, "notes_on_the_results": {"notes": ["These values may be far off, even in sign, since it is an insulator whose Ru has 3 of one spin's d orbitals, and 1 of the other's, over 80% full. In a 4d or 5d ion with four d electrons, spin–orbit coupling may really cancel the moment.", "The anisotropy is from self-consistent runs with spin–orbit coupling, since second variation fails for it. In r²SCAN, without the coupling, the spin moments within atomic spheres are Ru 1.20, F1 0.06 μB. Without spin–orbit coupling, and on a rough k-mesh, the gap is about 0.8 eV. With the coupling, the narrowest in the self-consistent runs is 0.70 eV.", "The spins come out lying in the plane at right angles to c. Along c they cost 6.44 meV per magnetic atom more, so K = −3.63 MJ/m³.", "No orbital moments are given, since they come from second variation, which fails for this crystal.", "The anisotropy field 2|K|/M would be 111.3 T, but no field, magnetic hardness or energy product is given as a value where μ₀M is under 0.2 T.", "The remaining notes are on the crystal's structure and ground state.", "The magnetic order is undecided, since the lowest states are too close to rank with confidence. The spins lie 7.3 Å or more apart and hardly couple, so they would be paramagnetic at all but the lowest temperatures.", "Without a U, the gap in r²SCAN of a compound with moments on an open d shell can be several times too narrow.", "The ground state leaves out spin–orbit coupling, which is strong on Ru, and can change or remove the moments, and with them the order and any gap."]}, "run_times": {"this_property": ["r²SCAN single point with force-theorem magnetic anisotropy, stopped by an error (18 atoms, 4×4×4 k-mesh, spin-polarised): 81 s on 16 vCPUs (AMD EPYC).", "r²SCAN single point (18 atoms, 4×4×4 k-mesh, spin-polarised): 41 s on 4 vCPUs (Intel Xeon).", "pymatgen, Ewald sums of magnetic dipoles: 1 s on 4 vCPUs (AMD EPYC).", "r²SCAN+SOC single point, 4 runs (18 atoms): from 96 s (4×4×4 k-mesh) to 5.2 min (6×6×6 k-mesh) on 16 vCPUs (Intel Xeon), summing to 12 min.", "Together these used 3.6 vCPU-hours."]}}